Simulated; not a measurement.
{"formula": "YAlO3", "space_group": "P6_3/mmc", "property": "relaxed structure and ground state", "method": {"name": "HSEsol", "program": "dft", "in_general": "The crystal is relaxed with density functional theory in a plane-wave PAW code, using HSEsol, a hybrid of PBEsol with a quarter of exact exchange at short range, with spin. DFT starts from a learned potential's guess (PET-MAD or PET-OMat) where that lies near the starting structure, and from the starting structure too where the guess goes far. A few collinear magnetic orders are tried wherever a moment survives, and the relaxation keeps the starting symmetry unless such an order lowers it. All this is at 0 K, for perfectly ordered crystals, without zero-point energy, spin–orbit coupling, a Hubbard U or long-range dispersion forces. Here r²SCAN relaxes each crystal first and searches its magnetic orders. HSEsol then relaxes it again on a coarser k-mesh, and its energy is corrected to the usual mesh by the change that r²SCAN shows between the two. In HSE06, where we tested it, that leaves an error of about 2 meV per atom in an insulator, and up to 20 in a metal. Where both functionals give a crystal no moments and a gap of over 0.15 eV, and r²SCAN shows that the coarser mesh displaces its structure, that is corrected in the same way.", "caveats": ["HSEsol keeps HSE06's screening length, which HSE06's authors chose partly by its agreement with 13 solids' measured band gaps, and this crystal may have been among them.", "This hexagonal YAlO₃ follows an early report. A later study finds that compound to hold carbonate."]}, "values": {"volume_Å3_per_atom": 11.48, "density_g_per_cm3": 4.74, "formation_energy_eV_per_atom": -3.47, "band_gap_eV": 5.38, "least_direct_gap_eV": 5.74, "magnetic_order": "none"}, "structure": {"cell": {"a": 3.431, "c": 11.255}, "sites": [["Y", "2a", 0, 0, 0], ["Al", "2c", "1/3", "2/3", 0.25], ["O", "2b", 0, 0, 0.25], ["O", "4f", "1/3", "2/3", 0.091]], "relaxed_in": "HSEsol", "starting_structure": "a calculated one from the Materials Project", "before_relaxation": {"space_group": "P6_3/mmc", "cell": {"a": 3.489, "c": 11.484}, "sites": [["Y", "2a", 0, 0, 0], ["Al", "2c", "1/3", "2/3", 0.25], ["O", "2b", 0, 0, 0.25], ["O", "4f", "1/3", "2/3", 0.0917]]}}, "notes_on_the_results": {"notes": ["Relaxed YAlO₃: space group P6_3/mmc, 10 atoms in the primitive cell, 11.48 Å³ per atom, 4.74 g/cm³", "Neighbours: Y has 8 O (6 at 2.23 and 2 at 2.81 Å). Al has 5 O (2 at 1.79 and 3 at 1.98 Å) [AlO₅ trigonal bipyramid]. O1 has 3 Al at 1.98 Å and 2 Y at 2.81 Å. O2 has 1 Al at 1.79 Å and 3 Y at 2.23 Å. The shortest Y–Y distance is 3.43 Å, Al–Al 3.43 Å and Y–Al 3.44 Å.", "Formation energy: −3.470 eV per atom, from hcp Y (space group P6_3/mmc, ferromagnetic in the lowest state that our search found in HSEsol, unlike the real metal), fcc Al (space group Fm-3m) and O₂ molecules.", "Magnetism: no moments.", "r²SCAN had relaxed the crystal to 11.75 Å³ per atom.", "Band gap (HSEsol): 5.38 eV, indirect, from K to Γ. The least direct gap is 5.74 eV, at Γ. On this structure r²SCAN's gap is 4.51 eV, and its least direct gap is 4.85 eV."]}, "run_times": {"this_calculation": ["The learned potential PET-MAD, first guess at the structure, which DFT may not use (10 atoms): 9 s on 4 vCPUs (Intel Xeon).", "r²SCAN single point, 4 runs (10 atoms): from 5 s (484 k-points) to 14 s (98 k-points, spin-polarised) on 4 vCPUs, summing to 30 s.", "r²SCAN relaxation (10 atoms, 98 k-points, 5 steps): 5 s on 4 vCPUs (AMD EPYC).", "HSEsol relaxation (10 atoms, 50 k-points, 5 steps): 26 s on 16 vCPUs (AMD EPYC).", "r²SCAN single point with band energies, 2 runs (10 atoms, 98 k-points): 5 s (bands at 6 k-points) and 8 s (bands at 58 k-points) on 4 vCPUs (AMD EPYC).", "HSEsol single point with band energies (10 atoms, 72 k-points, bands at 1 k-point): 9 s on 16 vCPUs (AMD EPYC).", "Together these used 13 vCPU-minutes."]}}